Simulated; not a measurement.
{"title": "HF turning OH into H₂O, on bare amorphous InGaZnO₄ (after 1 HF), with its F going to In", "sort": "an anion's removal by an acid", "process": "chemical etching, by neutral molecules or atoms in a vacuum, with no ions, light or solvent", "equation": "*In + *OH + HF(g) → *In–F + H₂O(g)", "notation": "A star marks an atom that is bound to the rest of the solid, a dot a dangling bond, and (g) one molecule or atom in the gas. A cation is written with every halogen that touches it, shared ones included, and without its other anions, so that isn't its valence.", "surface": "bare amorphous InGaZnO₄. The surface had already been through *In + *O + HF(g) → *In–F + *O–H. Each earlier step gave the lowest such product that a search found, whatever its barrier.", "molecules": ["HF, hydrogen fluoride"], "series": [{"series": "A molecule parts over two of the surface's atoms (the etchant: HF; the proton's relay: none; the earlier steps: 1 × HF on one anion; the atoms to which its halves are drawn: a cation and OH)", "what_changes": "the surface and its site", "here": "bare amorphous InGaZnO₄; In and OH"}, {"series": "A molecule parts over two of the surface's atoms (the etchant: HX; the proton's relay: none; the surface: bare amorphous InGaZnO₄; the earlier steps: 1 × HX on one O; the atoms to which its halves are drawn: In and OH)", "what_changes": "the halogen X", "here": "F"}], "method": {"slab": "The slab was cut from a glass that the learned potential PET-MAD-S 1.6 quenched from the melt, and that r²SCAN+rVV10 relaxed to zero stress. Its lower part is held, and carries three split water molecules. That potential placed the water, and annealed the slab, and r²SCAN+rVV10 then chose among several forms. For this record DFT relaxed all but the 49 held atoms of the slab's 95 (Ga₁₂In₁₂Zn₁₂H₇O₅₁F), in a periodic cell of 10.83 by 10.76 Å at 88° (1.16 nm²) that is 27.5 Å high.", "dft": "Plane-wave PAW DFT, with a cutoff of 570 eV (around which the plane waves fade out), the Γ point alone, Gaussian smearing of 0.01 eV and a dipole correction. Each gas is one molecule in a box, at the same cutoff. Structures were converged on r²SCAN+rVV10's own forces, to 0.03 eV/Å unless a doubt says otherwise, by our optimiser, in which a learned potential only chooses the next point. Each energy is then a single point with a search for lower electronic states, magnetic ones included. The values in HSE06-D3(BJ), rev-vdW-DF2, RPBE and ωB97M-V are such single points on r²SCAN+rVV10's structures, and not those methods' own minima or saddles. RPBE has no dispersion term, so can put a state that dispersion binds, as it does a large adsorbed molecule, far too high.", "search": "Paths were searched with the potential PET-MAD (PET-MAD-S 1.6, learned from r²SCAN without spin), with D3(BJ) added. From 1 choice of reacting atoms it relaxed 101 poses with the bonds half made, tried to climb from 7 of them to saddles, and drove the bonds from 26 other starts, and found 4 paths, repeats included. 3 of the lowest paths were then tried in DFT. The record gives one that runs downhill from the gas if there is one, and otherwise the lowest, preferring those without side reactions. Each saddle has a negative curvature in DFT, and was followed down on both sides. A lower path, or another reaction altogether, may exist. Any barrier between the gas and the path's start wasn't searched for in DFT. Beside those counts, a second search from 25 new starts, with another learned potential, offered DFT one further path. The lowest product was also sought by a second search, from new starts. DFT also relaxed 2 adsorbed forms that an earlier search had met on this surface, for this step or another. That gave the adsorbed complex.", "zero_point_terms": "They are harmonic, from the vibrations of 12 atoms at and around the reacting bonds, with all the others held.", "warnings": "The optimiser's points go through the program's interface for dynamics, which can warn of a trajectory's energy whenever the search jumps to an unrelated structure. A real change of electronic state at a given structure shows against its single point, and is then listed as a doubt."}, "known_errors": ["This sort of step hasn't been checked against measurements. Where 17 saddles from the same search were set against experiments, mostly for small molecules on silicon and metals, r²SCAN+rVV10's energy from the gas was off by 0.38 eV on average (70% of their mean size), and too low in 16.", "In a random 44 steps with a whole barrier, a harder search from another seed moved that by a mean 0.04 eV (3%), and lowered no highest saddle by over 0.05 eV, but in two it found only a barrier 0.3 or 0.5 eV (5 or 48%) higher. Of eight with a partial or stray path, it lowered one by 1.05 eV (75% of those barriers' mean). Of 11 with no barrier, it gave a saddle in one. ", "Energies are electronic ones, extrapolated to no smearing, with no zero-point, thermal or entropy terms and no spin–orbit coupling. They hold for this slab and coverage, and the slab's size wasn't varied for this case.", "A surface that earlier steps prepared may not be in its lowest form. "], "doubts": ["This is one patch of 1.2 nm² of one glass, whose sites differ from each other and from other patches'.", "Some of these results are doubtful; see the notes after them."], "reacting_bonds": {"mechanism_searched": "The molecule's F goes to In. Its H goes to OH, which leaves as H₂O.", "site_and_mechanism": "over two bonded atoms", "bonds_to_form": ["In63–F96", "O82–H97"], "bonds_to_break": ["F96–H97"], "bonds_free_to_break_or_stay": ["O82–In63", "O82–Ga84"]}, "outcome": "One saddle was found on the path. The step's largest rise is from the adsorbed complex to the products apart. Once what leaves is taken away, F96 moves by 2.1 Å and bonds to Ga84. No path with both motions was calculated, and one may rise higher.", "values": [{"quantity": "barrier", "definition": "The energy of the saddle less that of the adsorbed complex. The path itself starts 1.02 eV above the latter, and no barrier between those two was calculated.", "eV": {"r²SCAN+rVV10": 1.1, "HSE06-D3(BJ)": 1.13, "rev-vdW-DF2": 1.04, "RPBE": 1.06, "ωB97M-V": 1.18}, "agreement": "The slab's 4 methods with dispersion span 0.14 eV, or 13% of r²SCAN+rVV10's value.", "zero_point_term_to_add_eV": {"r²SCAN+rVV10": 0.0}}, {"quantity": "saddle's energy from the gas", "definition": "The energy of the saddle less that of the reactants apart. It's negative where the saddle lies below the gas's level.", "eV": {"r²SCAN+rVV10": -0.26, "HSE06-D3(BJ)": -0.15, "rev-vdW-DF2": -0.17, "RPBE": 0.1, "ωB97M-V": -0.09}, "agreement": "The slab's 4 methods with dispersion agree on the sign, and span 0.17 eV, or 65% of r²SCAN+rVV10's value. RPBE, without dispersion, has the opposite sign to r²SCAN+rVV10.", "zero_point_term_to_add_eV": {"r²SCAN+rVV10": 0.03}}, {"quantity": "reverse barrier", "definition": "The energy of the saddle less that of the path's end.", "eV": {"r²SCAN+rVV10": 0.15, "HSE06-D3(BJ)": 0.17, "rev-vdW-DF2": 0.17, "RPBE": 0.19, "ωB97M-V": 0.17}, "agreement": "The slab's 4 methods with dispersion span 0.02 eV, or 13% of r²SCAN+rVV10's value.", "zero_point_term_to_add_eV": {"r²SCAN+rVV10": -0.06}}, {"quantity": "largest rise", "definition": "Each method's own largest rise from one state to a later one, between the reactants and the products, among the states that it calculated. In r²SCAN+rVV10 it's from the adsorbed complex to the products apart.", "eV": {"r²SCAN+rVV10": 1.32, "HSE06-D3(BJ)": 1.29, "rev-vdW-DF2": 1.2, "RPBE": 1.06, "ωB97M-V": 1.26}, "agreement": "The slab's 4 methods with dispersion span 0.12 eV, or 9% of r²SCAN+rVV10's value.", "zero_point_term_to_add_eV": {"r²SCAN+rVV10": -0.03}}, {"quantity": "adsorption energy", "definition": "The energy of the adsorbed complex less that of the reactants apart. It's negative where the gas binds, before it reacts. Only places near the reacting sites were searched.", "eV": {"r²SCAN+rVV10": -1.36, "HSE06-D3(BJ)": -1.28, "rev-vdW-DF2": -1.21, "RPBE": -0.96, "ωB97M-V": -1.27}, "agreement": "The slab's 4 methods with dispersion agree on the sign, and span 0.15 eV, or 11% of r²SCAN+rVV10's value. RPBE, without dispersion, has the same sign as r²SCAN+rVV10.", "zero_point_term_to_add_eV": {"r²SCAN+rVV10": 0.03}}, {"quantity": "reaction energy", "definition": "The energy of the products apart less that of the reactants apart. It's negative where the step releases energy. The surface after was relaxed from this path's end, and may not be in its lowest form.", "eV": {"r²SCAN+rVV10": -0.04, "HSE06-D3(BJ)": 0.01, "rev-vdW-DF2": -0.02, "RPBE": -0.13, "ωB97M-V": -0.01}, "agreement": "The slab's 4 methods with dispersion lie on both sides of zero, and span 0.05 eV. RPBE, without dispersion, has the same sign as r²SCAN+rVV10.", "zero_point_term_to_add_eV": {"r²SCAN+rVV10": 0.0}}, {"quantity": "reaction energy before anything leaves", "definition": "The energy of the path's end less that of the reactants apart.", "eV": {"r²SCAN+rVV10": -0.41, "HSE06-D3(BJ)": -0.32, "rev-vdW-DF2": -0.34, "RPBE": -0.09, "ωB97M-V": -0.26}, "agreement": "The slab's 4 methods with dispersion agree on the sign, and span 0.15 eV, or 37% of r²SCAN+rVV10's value. RPBE, without dispersion, has the same sign as r²SCAN+rVV10.", "zero_point_term_to_add_eV": {"r²SCAN+rVV10": 0.09}}, {"quantity": "desorption energy of what leaves", "definition": "The energy of the products apart less that of the path's end. It includes the surface's relaxation afterwards, and no barrier to it was searched for.", "eV": {"r²SCAN+rVV10": 0.37, "HSE06-D3(BJ)": 0.33, "rev-vdW-DF2": 0.33, "RPBE": -0.03, "ωB97M-V": 0.25}, "agreement": "The slab's 4 methods with dispersion agree on the sign, and span 0.12 eV, or 32% of r²SCAN+rVV10's value.", "zero_point_term_to_add_eV": {"r²SCAN+rVV10": -0.09}}], "rate_constants": {"about": "log₁₀ of rates in s⁻¹ over one saddle at one site, by harmonic transition-state theory. Each takes its method's energies, and r²SCAN+rVV10's quantum vibrations of the atoms that the zero-point terms cover, with those under 50 cm⁻¹ raised to that. The spread is that of the methods with dispersion. It isn't the whole error, since tunnelling, other paths, anharmonic motion and the other atoms' entropy are left out. None is given where a barrier is too low for the theory, or from a molecule that the method binds by under 3kT. They haven't been checked against measurements, and aren't rates of growth or etching.", "tables": [{"of": "From the gas over the saddle. It's for a free site and an ideal gas at 1 Torr, and holds while adsorbed molecules mostly desorb again. None is given where they would mostly fill the site. The products lie above this saddle, so the whole step can be far slower.", "rates": [{"celsius": 600, "log10_per_second": {"r²SCAN+rVV10": 3.8, "HSE06-D3(BJ)": 3.1, "rev-vdW-DF2": 3.3, "RPBE": 1.7, "ωB97M-V": 2.8}, "spread_in_decades": 1.0}]}, {"of": "From the adsorbed complex over the saddle. The molecule can desorb instead, so this doesn't rank gases by how readily they react. The products lie above this saddle, so the whole step can be far slower.", "rates": [{"celsius": 25, "log10_per_second": {"r²SCAN+rVV10": -6.1, "HSE06-D3(BJ)": -6.5, "rev-vdW-DF2": -5.0, "RPBE": -5.4, "ωB97M-V": -7.4}, "spread_in_decades": 2.4}, {"celsius": 250, "log10_per_second": {"r²SCAN+rVV10": 2.0, "HSE06-D3(BJ)": 1.7, "rev-vdW-DF2": 2.6, "RPBE": 2.4, "ωB97M-V": 1.2}, "spread_in_decades": 1.4}, {"celsius": 600, "log10_per_second": {"r²SCAN+rVV10": 6.2, "HSE06-D3(BJ)": 6.1, "rev-vdW-DF2": 6.5, "RPBE": 6.4, "ωB97M-V": 5.7}, "spread_in_decades": 0.8}]}, {"of": "Backwards from the path's end over the saddle. The molecule can desorb instead, so this doesn't rank gases by how readily they react.", "rates": [{"celsius": 25, "log10_per_second": {"r²SCAN+rVV10": 11.0, "HSE06-D3(BJ)": 10.6, "rev-vdW-DF2": 10.6, "RPBE": null, "ωB97M-V": 10.6}, "spread_in_decades": 0.4}, {"celsius": 250, "log10_per_second": {"r²SCAN+rVV10": 11.7, "HSE06-D3(BJ)": 11.5, "rev-vdW-DF2": 11.5, "RPBE": null, "ωB97M-V": 11.5}, "spread_in_decades": 0.2}, {"celsius": 600, "log10_per_second": {"r²SCAN+rVV10": 12.1, "HSE06-D3(BJ)": 12.0, "rev-vdW-DF2": 12.0, "RPBE": null, "ωB97M-V": null}}]}]}, "notes": ["A separate search over sites and conformers found no product of this equation alone that lies more than 0.05 eV below this path's."], "states": {"about": "All of these are r²SCAN+rVV10's, unless a key names another method. An atom's number is its place in the cell, and a bonded neighbour is any atom within about 1.3 times the sum of the covalent radii, which at a saddle can be a mere contact. Energies count from the surface before the step, with any arriving gas far away. An imaginary wavenumber is from DFT's curvature along a direction that the optimiser's model gave, so its size is a lower limit. Stiff vibrations are the harmonic ones above 1300 cm⁻¹, of the atoms around the reacting bonds alone. A slab's gap and edges are those of the whole thin slab at its k-points, surface states and underside included, so they aren't the material's own. Where a molecule has no bound empty level, its LUMO is a state of its box. The dipole is the whole cell's, and is positive where its positive end is on top.", "in_order": [{"state": "the surface before the step", "is": "a minimum", "lengths_Å": {"O82–In63": 2.14, "O82–Ga84": 1.88}, "stiff_vibrations_per_cm": [3761], "bonded_neighbours_Å": {"In63": "O76 1.98, O68 2.06, O82 2.14, O72 2.53, F94 2.08", "O82": "H95 0.97, Ga84 1.88, In63 2.14", "Ga84": "O72 1.80, O69 1.84, O82 1.88, O79 1.90"}, "bader_charges_e": {"In63": 1.95, "O82": -1.23, "Ga84": 1.93}, "gap_eV": {"r²SCAN+rVV10": 1.79, "HSE06-D3(BJ)": 2.96}, "band_edges_from_the_vacuum_eV": {"r²SCAN+rVV10": {"highest_filled": -6.78, "lowest_empty": -4.99}, "HSE06-D3(BJ)": {"highest_filled": -7.62, "lowest_empty": -4.67}}, "dipole_e_Å": -0.94}, {"state": "the arriving gas", "is": "a molecule of HF", "lengths_Å": {"F96–H97": 0.92}, "stiff_vibrations_per_cm": [4095], "bonded_neighbours_Å": {"F96": "H97 0.92", "H97": "F96 0.92"}, "bader_charges_e": {"F96": -0.72, "H97": 0.72}, "homo_lumo_gap_eV": {"r²SCAN+rVV10": 9.73, "HSE06-D3(BJ)": 10.74}}, {"state": "the adsorbed complex", "is": "a minimum off the path, the lowest that was found with the gas whole, which may lie at another site", "energy_eV": -1.36, "lengths_Å": {"F96–H97": 1.11, "F96–Zn62": 2.01, "H97–F94": 1.17}, "stiff_vibrations_per_cm": [1499, 3807], "bonded_neighbours_Å": {"Zn62": "O74 1.93, O71 1.95, O80 2.02, F96 2.01", "F94": "H97 1.17, In63 2.16", "F96": "H97 1.11, Zn62 2.01", "H97": "F96 1.11, F94 1.17"}, "bader_charges_e": {"Zn62": 1.35, "F94": -0.77, "F96": -0.77, "H97": 0.73, "sum over the atoms from the gas": -0.04}, "gap_eV": {"r²SCAN+rVV10": 1.96, "HSE06-D3(BJ)": 3.12}, "dipole_e_Å": -1.02, "other_bonds_since_the_reactants": "Zn62–F96 and F94–H97 formed, and Zn75–F94 parted"}, {"state": "the path's start", "is": "a minimum", "energy_eV": -0.34, "lengths_Å": {"In63–F96": 2.45, "O82–H97": 1.75, "F96–H97": 0.95, "O82–In63": 2.2, "O82–Ga84": 1.9}}, {"state": "the saddle", "is": "a saddle", "energy_eV": -0.26, "lengths_Å": {"In63–F96": 2.18, "O82–H97": 1.28, "F96–H97": 1.08, "O82–In63": 2.57, "O82–Ga84": 1.88}, "angles_deg": {"H97–F96–In63": 84, "O82–In63–F96": 57, "F96–H97–O82": 154, "In63–O82–H97": 65, "Ga84–O82–H97": 145}, "imaginary_wavenumber_per_cm": 123, "stiff_vibrations_per_cm": [1418, 1732, 3105], "bonded_neighbours_Å": {"In63": "O76 1.97, O68 2.03, O82 2.57, F94 2.07, F96 2.18", "O82": "H95 1.00, Ga84 1.88, In63 2.57", "Ga84": "O72 1.79, O69 1.85, O82 1.88, O79 1.92", "F96": "H97 1.08, In63 2.18", "H97": "F96 1.08"}, "bader_charges_e": {"In63": 1.96, "O82": -1.29, "Ga84": 1.94, "F96": -0.74, "H97": 0.7}, "gap_eV": {"r²SCAN+rVV10": 1.85, "HSE06-D3(BJ)": 3.05}, "dipole_e_Å": -1.13, "other_bonds_since_the_reactants": "Ga51–O68 and In63–O72 parted"}, {"state": "the path's end", "is": "a minimum", "energy_eV": -0.41, "lengths_Å": {"In63–F96": 2.04, "O82–H97": 1.04, "F96–H97": 1.38, "O82–In63": 3.25, "O82–Ga84": 1.9}, "stiff_vibrations_per_cm": [1651, 2471, 2977], "bonded_neighbours_Å": {"In63": "O76 1.97, O68 2.05, F96 2.04, F94 2.04", "O82": "H95 1.01, H97 1.04, Ga84 1.90", "Ga84": "O72 1.78, O69 1.85, O82 1.90, O79 1.92", "F96": "In63 2.04", "H97": "O82 1.04"}, "bader_charges_e": {"In63": 1.96, "O82": -1.29, "Ga84": 1.93, "F96": -0.75, "H97": 0.69}, "gap_eV": {"r²SCAN+rVV10": 1.83, "HSE06-D3(BJ)": 3.02}, "dipole_e_Å": -1.21, "other_bonds_since_the_reactants": "Ga51–O68 and In63–O72 parted"}, {"state": "the surface after the step", "is": "a minimum", "lengths_Å": {"In63–F96": 2.14}, "bonded_neighbours_Å": {"In63": "O76 1.98, O68 2.06, O72 2.49, F94 2.06, F96 2.14", "Ga84": "O72 1.80, O69 1.84, O79 1.88, F96 1.86", "F96": "Ga84 1.86, In63 2.14"}, "bader_charges_e": {"In63": 1.98, "Ga84": 1.96, "F96": -0.74}, "gap_eV": {"r²SCAN+rVV10": 1.78, "HSE06-D3(BJ)": 2.94}, "band_edges_from_the_vacuum_eV": {"r²SCAN+rVV10": {"highest_filled": -6.99, "lowest_empty": -5.22}, "HSE06-D3(BJ)": {"highest_filled": -7.83, "lowest_empty": -4.89}}, "dipole_e_Å": -1.07, "other_bonds_since_the_reactants": "Ga84–F96 formed"}, {"state": "the leaving gas", "is": "a molecule of H₂O", "lengths_Å": {"O82–H97": 0.96}, "stiff_vibrations_per_cm": [1642, 3810, 3911], "bonded_neighbours_Å": {"O82": "H97 0.96, H95 0.96", "H97": "O82 0.96"}, "bader_charges_e": {"O82": -1.14, "H97": 0.57}, "homo_lumo_gap_eV": {"r²SCAN+rVV10": 7.22, "HSE06-D3(BJ)": 7.97}}]}, "structures": {"about": "Positions in Å of the reacting groups and the atoms that hold them, with the vacuum along +z. The minima and saddles are r²SCAN+rVV10's. The slab is periodic in its plane, so two bonded atoms may be printed a cell apart.", "the path's start": "In63 2.10 2.44 16.43; O68 1.52 1.48 14.67; O69 -0.24 6.70 16.42; O72 1.19 4.54 14.61; O76 3.82 3.40 16.42; O79 -1.93 4.91 15.78; O82 0.26 3.49 17.03; Ga84 -0.02 4.96 15.85; F94 1.70 0.53 17.10; H95 -0.43 2.84 16.72; F96 1.91 2.93 18.83; H97 1.06 3.26 18.57", "the saddle": "In63 2.34 2.31 16.45; O68 1.17 1.35 15.09; O69 -0.30 6.70 16.44; O72 1.09 4.52 14.58; O76 3.78 3.64 16.36; O79 -1.98 4.92 15.77; O82 0.14 3.49 17.05; Ga84 -0.06 4.96 15.88; F94 3.07 0.38 16.68; H95 -0.48 2.81 16.67; F96 1.59 2.45 18.50; H97 0.80 3.02 18.04", "the path's end": "In63 2.60 2.06 16.49; O68 1.21 1.34 15.17; O69 -0.37 6.70 16.48; O72 1.06 4.52 14.62; O76 3.85 3.58 16.37; O79 -2.02 4.93 15.71; O82 -0.19 3.57 17.19; Ga84 -0.11 4.96 15.90; F94 3.30 0.14 16.48; H95 -0.66 2.82 16.71; F96 1.58 2.32 18.23; H97 0.57 3.13 17.74"}, "notes_on_the_results": {"doubts": ["The path's start lies 1.02 eV above the adsorbed complex. No path up to it was converged, so a higher saddle may lie there.", "In the adsorbed complex, from which the barrier counts, the gas is bonded to Zn62 and not to the reacting site. It binds there by 1.36 eV in r²SCAN+rVV10, so much of that value may be its release, and not the reaction's own barrier."]}, "run_times": ["search for the lowest product with the learned potential PET-MAD and D3(BJ), 2 runs (95 to 97 atoms): 168 to 455 s each on 16 vCPUs (AMD EPYC, Intel Xeon).", "r²SCAN+rVV10 relaxation, with the learned potential PET-MAD choosing the steps, 15 runs (93 to 97 atoms): 27 to 243 s each on 16 vCPUs (AMD EPYC, AMD EPYC 9755, Intel Xeon, Intel Xeon 6975P-C).", "r²SCAN+rVV10 single point, with a search for lower electronic states, 18 runs (93 to 97 atoms): 48 to 136 s each on 16 vCPUs (AMD EPYC, AMD EPYC 9755, Intel Xeon, Intel Xeon 6975P-C).", "r²SCAN+rVV10 relaxation of a molecule in the DFT code, with the learned potential PET-MAD choosing the steps, 2 runs (2 to 3 atoms): 11 to 23 s each on 8 vCPUs (AMD EPYC).", "r²SCAN+rVV10 single point of a molecule in the DFT code, with a search for lower electronic states, 2 runs (2 to 3 atoms): 16 to 17 s each on 8 vCPUs (AMD EPYC).", "relaxations with the learned potential PET-MAD and D3(BJ), 2 runs (94 to 95 atoms): 121 to 136 s each on 8 vCPUs (AMD EPYC).", "search for the step's paths with the learned potential PET-MAD and D3(BJ) (97 atoms): 2,622 s on 16 vCPUs (Intel Xeon).", "starts for a second search with the learned potential PET-MAD and D3(BJ) (97 atoms): 207 s on 8 vCPUs (AMD EPYC).", "searches for saddles and their ends with a learned potential, and not DFT (97 atoms): 66 s on one shared H100.", "single points on a second search's paths with the learned potential PET-MAD and D3(BJ) (97 atoms): 69 s on 4 vCPUs (Intel Xeon).", "r²SCAN+rVV10 search for saddles and their ends in the DFT code, with the learned potential PET-MAD choosing the steps (97 atoms): 919 s on 16 vCPUs (AMD EPYC).", "first guesses at the step's saddles with the learned potential PET-MAD and D3(BJ) (97 atoms): 361 s on 16 vCPUs (AMD EPYC).", "relaxations with a learned potential, and not DFT (94 atoms): 20 s on one shared H100.", "checks of the proposed structures with the learned potential PET-MAD and D3(BJ) (97 atoms): 26 s on 8 vCPUs (Intel Xeon).", "rev-vdW-DF2 single point of a molecule in the DFT code, with a search for lower electronic states, 2 runs (2 to 3 atoms): 9 to 12 s each on 8 vCPUs (AMD EPYC).", "RPBE single point of a molecule in the DFT code, with a search for lower electronic states, 2 runs (2 to 3 atoms): 6 to 8 s each on 8 vCPUs (AMD EPYC).", "HSE06-D3(BJ) single point of a molecule in the DFT code, with a search for lower electronic states, 2 runs (2 to 3 atoms): 12 s each on 8 vCPUs (AMD EPYC).", "ωB97M-V single point of a molecule in the DFT code, with a search for lower electronic states, 2 runs (2 to 3 atoms): 30 to 42 s each on 8 vCPUs (AMD EPYC).", "rev-vdW-DF2 single point, with a search for lower electronic states (95 atoms): 35 s on 16 vCPUs (AMD EPYC).", "RPBE single point, with a search for lower electronic states (95 atoms): 31 s on 16 vCPUs (AMD EPYC).", "HSE06-D3(BJ) single point, with a search for lower electronic states (95 atoms): 13 s on one H200.", "ωB97M-V single point, with a search for lower electronic states (95 atoms): 22 s on one H200.", "rev-vdW-DF2 single points on 4 structures in the DFT code, with a search for lower electronic states (97 atoms): 253 s on 16 vCPUs (AMD EPYC 9755).", "RPBE single points on 4 structures in the DFT code, with a search for lower electronic states (97 atoms): 194 s on 16 vCPUs (AMD EPYC 9755).", "HSE06-D3(BJ) single points on 4 structures in the DFT code, with a search for lower electronic states (97 atoms): 68 s on one H100.", "ωB97M-V single points on 4 structures in the DFT code, with a search for lower electronic states (97 atoms): 114 s on one H100.", "r²SCAN+rVV10 force constants by finite differences in the DFT code, 5 runs (94 to 97 atoms): 355 to 1,437 s each on 16 vCPUs (AMD EPYC, AMD EPYC 9755).", "r²SCAN+rVV10 force constants by finite differences in the DFT code, 2 runs (2 to 3 atoms): 25 to 36 s each on 8 vCPUs (AMD EPYC)."]}